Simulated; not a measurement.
{"series": "Al(CH3)3* → Al(CH3)2* + CH3* on θ-CuAl₂(001)", "what_changes": "the layer that covers the face", "about": "These values are gathered from the members' own records, and the series may have further members that aren't given here. A pair of members is compared in the methods that have both. The methods disagree on it if two put it in opposite orders, each by more than any stated margin, and it's otherwise too close to tell if one is within that margin. Signs are counted likewise. A percentage is null where the mean size is within the margin. Agreement between methods doesn't show that they're right.", "quantities": [{"quantity": "the top above the free molecule, in eV", "methods_and_checks": ["Plane-wave PAW DFT. rev-vdW-DF2 made the structures and vibrations, from starts that learned potentials proposed, and r²SCAN+rVV10, optB88-vdW and RPBE are single points on those structures. optB88-vdW is close kin to rev-vdW-DF2, so their agreement shows little. RPBE has no dispersion, so it binds large fragments too weakly, to the slab and to each other. A star marks what is adsorbed. Energies are electronic, with no zero-point energy unless they say so. PET-MAD ran with D3 dispersion. A covered cell keeps its whole layer, and no barrier to getting through that is counted. Against 15 barriers of small molecules on Ru, Rh, Ir and NiAl, derived from measurements (three are those of functionals that match molecular beams, one of them RPBE), the mean absolute error was 0.41 eV (46% of the mean size) in rev-vdW-DF2, 0.50 (55%) in r²SCAN+rVV10, 0.35 (39%) in optB88-vdW and 0.16 (18%) in RPBE. On average rev-vdW-DF2 put the 7 from the gas 0.56 eV (77%) too low, the 5 splittings on the surface 0.29 eV (31%) too low and the 3 recombinations 0.28 eV (22%) too high. In rev-vdW-DF2, 29 differences between them of over 0.2 eV (0.87 on average) were 58% off, and 86% had the right sign. So rev-vdW-DF2 missed our pass mark (0.2 eV and 25%, with differences under 50% off and 85% right in sign). RPBE met it. Trends between faces are barely tested. No measured case had a halogen, a precursor or a large ligand, or was on Mo or a silicide. That check is of clean faces. Among spectators only two values were checked, water's binding among O on Ru and CO's barrier to burning among O on Rh (with 0.44 of a layer, against the measured 0.5), and the mean absolute error was 0.18 eV (20% of the mean size) in rev-vdW-DF2, 0.33 (37%) in r²SCAN+rVV10, 0.18 (21%) in optB88-vdW and 0.27 (30%) in RPBE. These are too few for a pass."], "members": [{"member": "none", "rev-vdW-DF2": -0.82, "r²SCAN+rVV10": -1.03, "optB88-vdW": -0.8, "RPBE": 0.08}, {"member": "iPr-amd*, 2 in the cell, or 1.1 a nm² (iPr-amd is N,N'-diisopropylacetamidinate, C8H17N2)", "rev-vdW-DF2": -0.67, "r²SCAN+rVV10": -0.81, "optB88-vdW": -0.72, "RPBE": 0.56}, {"member": "acac*, 3 in the cell, or 1.6 a nm² (acac is acetylacetonate, C5H7O2)", "note": "Its own record lists doubts.", "rev-vdW-DF2": -0.7, "r²SCAN+rVV10": -0.84, "optB88-vdW": -0.72, "RPBE": 0.41}, {"member": "dmap*, 3 in the cell, or 1.6 a nm² (dmap is 1-dimethylamino-2-propoxide, C5H12NO)", "note": "Its own record lists doubts. ", "rev-vdW-DF2": -0.63, "optB88-vdW": -0.72, "RPBE": 0.23}, {"member": "hfac*, 3 in the cell, or 1.6 a nm² (hfac is hexafluoroacetylacetonate, C5HO2F6)", "note": "Its own record lists doubts. ", "r²SCAN+rVV10": -0.93, "RPBE": 0.63}, {"member": "Me-amd*, 4 in the cell, or 2.2 a nm² (Me-amd is N,N'-dimethylacetamidinate, C4H9N2)", "note": "Its own record lists doubts. ", "rev-vdW-DF2": -0.72, "r²SCAN+rVV10": -0.82, "optB88-vdW": -0.87, "RPBE": 0.92}, {"member": "acac*, 4 in the cell, or 2.2 a nm² (acac is acetylacetonate, C5H7O2)", "note": "Its own record lists doubts. ", "rev-vdW-DF2": 0.5, "r²SCAN+rVV10": 0.33, "optB88-vdW": 0.49, "RPBE": 1.84}, {"member": "dmap*, 4 in the cell, or 2.2 a nm² (dmap is 1-dimethylamino-2-propoxide, C5H12NO)", "note": "Its own record lists doubts. ", "rev-vdW-DF2": -0.13, "r²SCAN+rVV10": -0.39, "optB88-vdW": -0.22, "RPBE": 1.05}, {"member": "hfac*, 4 in the cell, or 2.2 a nm² (hfac is hexafluoroacetylacetonate, C5HO2F6)", "note": "Its own record lists doubts.", "rev-vdW-DF2": -0.04, "r²SCAN+rVV10": -0.23, "optB88-vdW": -0.25, "RPBE": 1.51}, {"member": "(Cp)*, 7 in the cell, or 3.8 a nm² (Cp is cyclopentadienyl, C5H5)", "note": "Its own record lists doubts. ", "optB88-vdW": 0.68, "RPBE": 2.24}, {"member": "CH3*, 6 in the cell, or 4.1 a nm²", "note": "Its own record lists doubts.", "rev-vdW-DF2": -0.71, "r²SCAN+rVV10": -1.1, "optB88-vdW": -0.69, "RPBE": 0.56}, {"member": "Cl*, 8 in the cell, or 5.5 a nm²", "note": "Its own record lists doubts. ", "rev-vdW-DF2": -0.33, "r²SCAN+rVV10": -0.16, "optB88-vdW": -0.48, "RPBE": 0.98}, {"member": "CH3*, 10 in the cell, or 6.8 a nm²", "note": "Its own record lists doubts. ", "rev-vdW-DF2": 0.54, "r²SCAN+rVV10": 0.27, "optB88-vdW": 0.54, "RPBE": 2.4}, {"member": "I*, 10 in the cell, or 6.8 a nm²", "note": "On the lowest proposed path DFT couldn't converge this step's saddle, so the barrier is only an estimate, which may be too high or too low. Its own record lists doubts. ", "rev-vdW-DF2": 0.26, "r²SCAN+rVV10": 0.33, "optB88-vdW": 0.1, "RPBE": 1.39}, {"member": "Cl*, 12 in the cell, or 8.2 a nm²", "note": "Its own record lists doubts. ", "rev-vdW-DF2": 0.01, "r²SCAN+rVV10": 0.09, "optB88-vdW": -0.17, "RPBE": 1.41}, {"member": "Al*, 23 in the cell, or 15.7 a nm²", "note": "Its own record lists doubts.", "rev-vdW-DF2": -0.9, "r²SCAN+rVV10": -1.13, "optB88-vdW": -0.91, "RPBE": -0.14}, {"member": "Cu*, 32 in the cell, or 21.9 a nm²", "note": "Its own record lists doubts. ", "r²SCAN+rVV10": -1.93, "optB88-vdW": -0.95, "RPBE": 0.36}]}]}